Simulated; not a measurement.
{"formula": "C10H14F3NO3S", "space_group": "P2_1", "property": "orbital make-up of the electronic states", "method": {"name": "r²SCAN+rVV10, with Löwdin's projections of the states", "program": "our DFT code", "known_error": "In our tests on 61 crystals, our DFT code and VASP agreed within 0.05 eV on a centre and 1 point on a share nine times in ten, but another choice of orbitals often changes a share by 10 to 60% of itself, and typically moves a centre by 0.1 eV, or by 0.3 for an early metal's d and 0.7 for a metal's p."}, "notes": ["Our DFT code projects the states on free atoms' orbitals, made orthogonal by Löwdin's method, and our own script averages over energy, so counts and shares are approximate.", "A shell's centre is the mean energy of the middle 80% of its filled states, over all its element's atoms, and its marks are the means around their 10% and 90% points. Its count includes its share of the bonds, so a formally empty shell has one too.", "Energies are from the valence-band top, and states are counted down to −12 eV. A shell may have gaps between its marks, so its centre is a mean and needn't be a level. Weight in a distant band can pull a mark far out, and the centre too.", "The shares of the highest filled and the lowest empty state are means over any states that are degenerate with them. Those within 0.3 eV can differ, since a flatter band nearby can outweigh that state.", "The rest of the states lies in shells that aren't named, such as most elements' outer s, or in no orbital, as between the atoms.", "The remaining notes are on the crystal's structure and ground state.", "In a crystal of molecules, the gap in r²SCAN+rVV10 was typically 35 to 45% narrower than by G₀W₀ in our tests."], "caution": "Some of these results are doubtful; see the notes after them.", "values": {"filled_shells": {"C 2p": {"electrons_per_atom": 2.6, "centre_eV": -5.51, "lower_mark_eV": -9.7, "upper_mark_eV": -2.6}, "H 1s": {"electrons_per_atom": 0.6, "centre_eV": -5.36, "lower_mark_eV": -9.2, "upper_mark_eV": -3.1}, "O 2p": {"electrons_per_atom": 4.6, "centre_eV": -3.94, "lower_mark_eV": -8.1, "upper_mark_eV": -1.2}, "N 2p": {"electrons_per_atom": 3.8, "centre_eV": -4.82, "lower_mark_eV": -9.7, "upper_mark_eV": -1.0}, "S 3p": {"electrons_per_atom": 2.6, "centre_eV": -4.81, "lower_mark_eV": -8.7, "upper_mark_eV": -0.4}, "F 2p": {"electrons_per_atom": 5.1, "centre_eV": -6.75, "lower_mark_eV": -10.2, "upper_mark_eV": -5.0}}, "shares_within_0.3_eV_of_the_valence_band_top_percent": {"O 2p": 41, "S 3p": 21, "C 2p": 13, "N 2p": 12, "H 1s": 3, "the rest": 9}, "shares_within_0.3_eV_of_the_conduction_band_bottom_percent": {"C 2p": 74, "O 2p": 17, "H 1s": 4, "the rest": 4}, "shares_of_the_highest_filled_state_percent": {"O 2p": 42, "S 3p": 22, "C 2p": 12, "N 2p": 11, "H 1s": 3, "the rest": 9}, "shares_of_the_lowest_empty_state_percent": {"C 2p": 74, "O 2p": 17, "H 1s": 4, "the rest": 4}}, "structure": {"cell": {"a": 8.193, "b": 9.066, "c": 8.718, "beta": 110.07}, "sites": [["C", "2a", 0.0091, 0, 0.2695], ["C", "2a", 0.0951, 0.6334, 0.7236], ["C", "2a", 0.0995, 0.4765, 0.5232], ["C", "2a", 0.1576, 0.6186, 0.6021], ["C", "2a", 0.203, 0.0292, 0.3002], ["C", "2a", 0.2279, 0.0925, 0.1478], ["C", "2a", 0.3327, 0.5982, 0.1283], ["C", "2a", 0.3798, 0.231, 0.7876], ["C", "2a", 0.3911, 0.9521, 0.7736], ["C", "2a", 0.4778, 0.0974, 0.759], ["H", "2a", 0.0468, 0.4394, 0.8455], ["H", "2a", 0.1101, 0.7267, 0.8043], ["H", "2a", 0.2365, 0.6935, 0.5608], ["H", "2a", 0.2268, 0.2244, 0.4367], ["H", "2a", 0.2408, 0.2214, 0.7203], ["H", "2a", 0.2698, 0.9224, 0.3221], ["H", "2a", 0.255, 0.9507, 0.6945], ["H", "2a", 0.2575, 0.5121, 0.1615], ["H", "2a", 0.271, 0.7044, 0.131], ["H", "2a", 0.33, 0.5779, 0.0039], ["H", "2a", 0.3966, 0.938, 0.8997], ["H", "2a", 0.3983, 0.2391, 0.9176], ["H", "2a", 0.4288, 0.3326, 0.7513], ["H", "2a", 0.4572, 0.8592, 0.7408], ["O", "2a", -0.002, 0.9075, 0.3985], ["O", "2a", 0.1265, 0.4188, 0.4088], ["O", "2a", 0.4263, 0.7493, 0.4557], ["N", "2a", 0.2762, 0.1198, 0.4429], ["S", "2a", 0.4892, 0.1043, 0.5505], ["F", "2a", 0.1594, 0.2285, 0.1093], ["F", "2a", 0.154, 1.0059, 0.0163], ["F", "2a", 0.3981, 0.103, 0.1685]], "relaxed_in": "r²SCAN+rVV10", "starting_structure": "a measured one from the Crystallography Open Database"}, "ground_state": {"method": "r²SCAN+rVV10", "program": "our DFT code", "energy_above_hull_meV_per_atom": 264, "magnetic_order": "none"}, "notes_on_the_results": {"notes": ["What a shell has below the lowest energy that is counted, as in the 2s bands of N, O and F, is left out, so its count can be short. That limit may run through a band here, so the marks and centres of F 2p may depend on it.", "The remaining notes are on the crystal's structure and ground state.", "Its volume ends 8% smaller than in the measured structure from which it began. The calculation leaves out thermal and zero-point expansion."]}, "run_times": {"this_property": ["Our DFT code, r²SCAN+rVV10 single point with density of states (64 atoms, 36 k-points, 336-point k-mesh for the density of states): 6.9 min on 16 vCPUs (Intel Xeon)."]}}